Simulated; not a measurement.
{"formula": "LuPO4", "space_group": "I4_1/a", "property": "spin–orbit splittings at the band edges", "method": {"name": "r²SCAN with spin–orbit coupling", "program": "dft", "known_error": "In our tests on 11 semiconductors with no atom heavier than tellurium, r²SCAN's split-off energies were typically 5% under the measured ones (in Carrier and Wei, arXiv:cond-mat/0403409), while its gaps are usually too narrow, and its spin splittings have had only one test against measurement (Sakano et al., arXiv:1205.3005)."}, "notes": ["The bands, and so the gap, were made self-consistent with spin–orbit coupling, with no atom moved.", "The crystal has an inversion, which with time reversal keeps every level twofold, so no band's spins are split.", "r²SCAN puts lutetium's filled 4f level too high, so it may form the valence top here or mix into it, where a real crystal's doesn't.", "Coordinates of k are in the reciprocal axes of the conventional cell.", "The remaining notes are on the crystal's structure and ground state.", "A real form can lie above another if it is made at high pressure or temperature. DFT can also misrank two forms, as r²SCAN puts rutile above anatase, and hcp Co above bcc.", "The gap in r²SCAN is typically 20 to 30% too narrow, by our tests."], "structure": {"origin_choice": 2, "cell": {"a": 4.763, "c": 11.003}, "sites": [["Lu", "4a", 0, 0.25, 0.125], ["P", "4b", 0, 0.25, 0.625], ["O", "16f", 0.1295, 0.0065, 0.6994]], "relaxed_in": "r²SCAN", "starting_structure": "a calculated one from the Materials Project"}, "values": {"r²SCAN_gap_without_the_coupling_eV": 6.56, "r²SCAN_gap_with_the_coupling_eV": 6.54, "valence_top_at": "near k = (0.06, 0.26, 0.06)", "conduction_bottom_at": "near k = (0.21, 0.47, 0.01)", "valence_spin_splitting_meV": 0, "valence_spin_splitting_coefficient_α_eV_Å": 0, "conduction_spin_splitting_meV": 0, "conduction_spin_splitting_coefficient_α_eV_Å": 0}, "measured": ["Measured on LuPO4 (I41/amd): band gap 8.27 eV (approximate value).", "Measured on LuPO4 (I41/amd): band gap 8.27 eV (approximate).", "Measured on LuPO4 (I41/amd): band gap 8.3 eV."], "ground_state": {"method": "r²SCAN", "program": "dft", "energy_above_hull_meV_per_atom": 78, "magnetic_order": "none"}, "notes_on_the_results": {"notes": ["Without the coupling, neither edge is a threefold level that lies clear of the other bands, so no split-off energy is given.", "The remaining notes are on the crystal's structure and ground state.", "The crystal lies 78 meV per atom above another structure of this formula, a measured one (COD 9013507) in space group I4_1/amd."]}, "run_times": {"this_property": ["r²SCAN+SOC single point with band energies (12 atoms, 75 k-points, with a search for the band edges over many further k-points): 12 s on 16 vCPUs (AMD EPYC)."]}}